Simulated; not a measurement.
{"property": "migration barrier of a dopant or an impurity", "host": "HfO2", "host_structure": "monoclinic", "guest": "Fe", "defect": "interstitial Fe", "charge": 3, "unpaired_electrons": 3, "choice_of_charge": "A rough first look in r²SCAN tried the charges +3, +2, +1 and 0. This one was taken as the lowest of those over part of the gap. It needn't be the stable one at a given Fermi level.", "definition": "The highest point of the lowest path that was found on which the guest can travel without end in at least one direction, counted from the defect's lowest form (a form is a relaxed local minimum), at a fixed charge and spin. As for diffusion in equilibrium, the path needn't pass through that form, though a guest that starts there has to get out of it first. The guest may take a host atom's site while that atom stays beside it (within 3.3 Å for the lowest form, unless the path has a lower one, and about 4.7 Å on the way, or 0.3 Å more in the larger cell). It leaves out the energy to form the defect, and any trapping at others.", "method": "Plane-wave PAW DFT in our DFT code, on the host's r²SCAN lattice, with the supercell fixed and all atoms free. Forms were relaxed from many starts and joined by climbing-image elastic bands, in r²SCAN at 420 eV, in 96 sites with one mean-value k-point. The search then went on from its low forms and hops in 240 sites with the Γ point. In all it took 309 relaxations and 186 bands in r²SCAN. r²SCAN's barrier is from single points on the deciding structures, at 520 eV with one mean-value k-point. HSE06's adds to each of those the change from r²SCAN to HSE06 in the 96-site cell, where both relaxed the forms and the bands. HSE06 had no search of its own. The number of unpaired electrons was held, and a path on which it changes could be lower. A charged cell has a uniform background, and no correction, which would nearly cancel in a barrier. There is no zero-point, thermal, spin–orbit or added dispersion term.", "known_errors": "Against measured barriers of interstitials, r²SCAN missed 13 in covalent semiconductors, mostly silicon, by 0.11 eV on average (at worst 0.75 too low); 5 of H, Li and He in TiO₂, SnO₂ and In₂O₃ by 0.42 eV on average (at worst 1.15 too low); and 10 loosely measured ones, most in nitrides, by 0.43 eV on average (at worst 1.15 too low). HSE06 did about as well. None was of a halogen or in HfO₂, ZrO₂ or Al₂O₃, and a measured barrier can include trapping or be along a harder direction. The search can miss a lower form or path. A second one, with other random starts and twice the effort, moved 3 of 97 barriers by over 0.1 eV. VASP, on the same structures, came within 0.02 eV of 18 r²SCAN barriers of closed-shell defects in hosts with a gap, on average, and 0.11 at worst.", "doubts": ["Some of these results are doubtful; see the notes after them."], "migration_barrier_eV": {"r2SCAN": 3.42, "HSE06": 3.34}, "r2SCAN_barrier_is_for_travel": "in all three dimensions, to within about 0.05 eV", "directions": {"about": "These are r²SCAN's as relaxed, and those by extent count from form A. Directions and planes are in the conventional cell, and stand for their equivalents, which together may span more dimensions than one path does. All but the lowest had a lighter search, and so are upper bounds.", "r2SCAN_barriers_by_extent_of_travel_eV": {"along [1 0 1]": 3.43, "in all three dimensions": 3.47}}, "path": {"about": "Structures and energies here are r²SCAN's as relaxed, before the final single points, and energies count from form A. A letter stands for all of a form's copies by symmetry, and a hop may be taken either way. Up to five of the lowest forms are listed, with those on the path. Other atoms than those named may lie well off their sites.", "forms": {"A": {"r2SCAN_energy_eV": 0.0, "is": "Fe between the sites. Nearest to the guest are 4 O at 1.81 to 1.85 Å."}, "B": {"r2SCAN_energy_eV": 1.4, "is": "Fe between the sites. Nearest to the guest are 3 O at 1.78 to 1.87 Å and 2 O at 2.09 to 2.17 Å."}, "C": {"r2SCAN_energy_eV": 1.71, "is": "Fe between the sites, with a displaced Hf atom 2.7 Å from it. Nearest to the guest are 4 O at 1.74 to 1.96 Å."}, "D": {"r2SCAN_energy_eV": 1.8, "is": "Fe between the sites. Nearest to the guest are 5 O at 1.84 to 1.94 Å."}, "E": {"r2SCAN_energy_eV": 2.45, "is": "Fe between the sites, with a displaced Hf atom 2.5 Å from it. Nearest to the guest are 4 O at 1.75 to 1.96 Å."}, "F": {"r2SCAN_energy_eV": 2.89, "is": "Fe between the sites, with a displaced Hf atom 2.6 Å from it. Nearest to the guest are 4 O at 1.78 to 1.96 Å."}, "G": {"r2SCAN_energy_eV": 3.21, "is": "Fe between the sites. Nearest to the guest are 5 O at 1.83 to 2.06 Å."}}, "hops": [{"hop": 1, "between": ["G", "A"], "largest_moves": "Fe by 1.6 Å and Hf by 1.4 Å", "r2SCAN_energies_along_it_eV": [3.21, 3.43, 2.65, 1.64, 1.39, 0.68, 0.0], "is_the_highest": true, "its_moments_or_occupations_change_on_the_way": true}, {"hop": 2, "between": ["F", "G"], "largest_moves": "Fe by 1.2 Å", "r2SCAN_energies_along_it_eV": [2.89, 2.97, 3.13, 3.26, 3.21]}, {"hop": 3, "between": ["F", "C"], "largest_moves": "Fe by 1.6 Å", "r2SCAN_energies_along_it_eV": [2.89, 3.07, 2.52, 1.92, 1.71]}, {"hop": 4, "between": ["A", "C"], "largest_moves": "Fe by 2.6 Å and Hf by 1.6 Å", "r2SCAN_energies_along_it_eV": [0.0, 1.18, 1.9, 2.59, 2.91, 2.16, 1.71]}], "a_sequence_of_hops_that_repeats": [1, 2, 3, 4], "at_the_highest_saddle": "Nearest to the guest are 5 O at 1.83 to 2.05 Å."}, "other_spins_with_energies_over_this_lowest_form": [{"unpaired_electrons": 5, "lowest_form_eV": {"r2SCAN": 0.68, "HSE06": 0.47}, "top_of_its_path_eV": {"r2SCAN": 3.09, "HSE06": 2.86}}, {"unpaired_electrons": 1, "lowest_form_eV": {"r2SCAN_in_the_smaller_cell": 0.8}, "top_of_its_path_eV": {"r2SCAN_in_the_smaller_cell": 3.84}}], "r2SCAN_as_relaxed_by_sites_in_the_supercell_eV": {"96": 3.49, "240": 3.43, "96, for the larger cell's form and saddle": 3.48}, "structures": {"about": "The cells are the host's r²SCAN ones. The atoms are those within 4.5 Å of the guest, in Å from it, as r²SCAN relaxed them. The saddle needn't lie beside the lowest form.", "space_group": "P2_1/c (14)", "conventional_cell_ang": [[5.114, 0.0, 0.0], [0.0, 5.182, 0.0], [-0.871, 0.0, 5.223]], "supercell_ang": [[-3.373, 10.363, -10.446], [3.373, 10.363, 10.446], [14.471, 0.0, 5.223]], "lowest_form": ["Fe 0.00 0.00 0.00", "O -0.05 -0.78 -1.63", "O 0.05 0.78 1.63", "O 0.47 1.61 -0.79", "O -0.47 -1.61 0.79", "Hf -1.95 -0.24 1.67", "Hf 1.95 0.24 -1.67", "O -2.29 1.22 0.13", "O 2.30 -1.22 -0.13", "Hf 1.32 2.49 1.09", "Hf -1.32 -2.49 -1.09", "O -2.83 -1.28 -0.06", "O 2.83 1.28 0.06", "Hf -1.29 2.85 -1.10", "Hf 1.29 -2.85 1.10", "O -1.86 1.33 -2.48", "O 1.86 -1.33 2.48", "O -0.47 3.42 0.81", "O 0.47 -3.42 -0.81", "O 0.96 0.87 -3.40", "O -0.96 -0.87 3.40", "O -2.30 -1.35 -2.69", "O 2.30 1.34 2.69", "Hf -3.47 0.21 -1.52", "Hf 3.47 -0.21 1.52", "Hf -0.81 -0.17 -3.71", "Hf 0.81 0.17 3.71", "O -2.78 1.31 2.76", "O 2.78 -1.32 -2.76", "O -3.35 -1.39 2.57", "O 3.35 1.39 -2.57"], "highest_saddle": ["Fe 0.00 0.00 0.00", "O 1.21 -1.10 -0.82", "O -1.04 1.02 1.14", "O -0.45 1.07 -1.52", "O 1.53 1.23 0.22", "O -1.34 -1.35 0.75", "O -0.93 -1.72 -1.84", "Hf -0.04 2.69 -0.15", "O 0.79 -1.92 1.75", "Hf -0.35 -0.49 2.70", "Hf 0.02 -2.79 -0.19", "Hf 0.44 -0.49 -2.86", "Hf -2.97 -0.28 0.20", "Hf 3.03 -0.04 -0.60", "O 1.29 0.67 2.86", "O 2.19 0.60 -2.45", "O 0.77 3.24 1.72", "O -3.38 1.62 0.17", "O -2.98 0.61 -2.33", "Hf 2.47 2.14 2.08", "O 3.56 -1.50 0.84", "Hf -2.66 2.26 2.10", "O 1.77 -3.69 0.11", "O -1.58 3.70 0.87", "O -1.16 3.57 -1.75", "O -1.51 1.09 3.71", "Hf -1.85 2.04 -3.11", "O 3.99 1.03 1.05", "O -1.96 -1.63 3.44", "O -0.24 1.00 -4.16", "O 1.21 4.02 -0.88", "O -3.96 -1.35 -1.04", "O 1.65 -1.97 -3.48", "O -1.07 -4.13 1.09", "Hf 2.49 -3.05 2.05"]}, "notes_on_the_results": {"doubts": ["If the spin changes on the way, to 5 unpaired electrons, the barrier in r²SCAN could be as low as 3.09 eV. The crossing between the spins wasn't calculated.", "If the spin changes on the way, to 5 unpaired electrons, the barrier in HSE06 could be as low as 2.86 eV. The crossing between the spins wasn't calculated."]}, "warnings_in_any_run_including_those_set_aside": {"cutoff_below_recommended": "The cutoff of 420 eV is below the recommended 500 eV.", "changed_orbitals": "An atom's p, d or f electrons moved to other orbitals or atoms between two SCF runs.", "changed_spin": "The magnetic moment of an atom or the cell changed by 0.2 Bohr magnetons between two SCF runs.", "neb_electronic_states": "The barrier may be based on energies from two different electronic states.", "neb_end_point": "The last end point is at least 0.004 eV higher than another geometry on the same side of the energy maximum, so the barrier from this end point is underestimated.", "barrier_in_doubt": "The path is highest at an end point, so it has no barrier, to the accuracy of force_tolerance."}, "run_times": ["a first look at one charge, with several r²SCAN relaxations side by side, in our DFT code (97 atoms): 1,309 s on 16 vCPUs (AMD EPYC).", "a stretch of the search, which is many r²SCAN relaxations and elastic bands, in our DFT code, 27 runs (97 to 241 atoms): 1,660 to 8,769 s each on 16 vCPUs (AMD EPYC, Intel Xeon).", "r²SCAN single point, in our DFT code, 10 runs (97 atoms): 28 to 113 s each on 16 vCPUs (AMD EPYC, Intel Xeon).", "r²SCAN single point, at the higher cutoff and on the finer mesh, in our DFT code, 11 runs (241 atoms): 289 to 494 s each on 16 vCPUs (AMD EPYC, Intel Xeon).", "relaxations in r²SCAN and then in HSE06, in our DFT code, 2 runs (97 atoms): 375 to 441 s each on 16 vCPUs (AMD EPYC).", "elastic bands in r²SCAN and then in HSE06, with their ends' relaxations, in our DFT code, 9 runs (97 atoms): 1,536 to 3,459 s each on 16 vCPUs (AMD EPYC).", "elastic bands in r²SCAN and then in HSE06, with their ends' relaxations, in our DFT code, 3 runs (97 atoms): 1,715 to 2,437 s each on 32 vCPUs (AMD EPYC).", "HSE06 single point, in our DFT code, 2 runs (97 atoms): 209 to 371 s each on 16 vCPUs (AMD EPYC)."]}